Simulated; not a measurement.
{"formula": "AgInSe2", "space_group": "I-42d", "property": "relaxed structure and ground state", "method": {"name": "r²SCAN", "program": "ABINIT 10.8.3", "in_general": "The crystal is relaxed with density functional theory in ABINIT, a plane-wave PAW code, using r²SCAN, a meta-GGA functional, with spin. DFT starts from a learned potential's guess (PET-MAD or PET-OMat) where that lies near the starting structure, and from the starting structure too where the guess goes far. A few collinear magnetic orders are tried wherever a moment survives, and the relaxation keeps the starting symmetry unless such an order lowers it. All this is at 0 K, for perfectly ordered crystals, without zero-point energy, spin–orbit coupling, a Hubbard U or long-range dispersion forces. ABINIT's PAW files are the JTH set, which was made with PBE."}, "values": {"volume_Å3_per_atom": 28.05, "density_g_per_cm3": 5.63, "formation_energy_eV_per_atom": -0.532, "band_gap_eV": 0.36, "least_direct_gap_eV": 0.36, "magnetic_order": "none"}, "structure": {"cell": {"a": 6.148, "c": 11.875}, "sites": [["Ag", "4a", 0, 0, 0], ["In", "4b", 0, 0, 0.5], ["Se", "8d", 0.2567, 0.25, 0.125]], "relaxed_in": "r²SCAN", "starting_structure": "a measured one from the Crystallography Open Database", "before_relaxation": {"space_group": "I-42d", "cell": {"a": 6.104, "c": 11.712}, "sites": [["Ag", "4a", 0, 0, 0], ["In", "4b", 0, 0, 0.5], ["Se", "8d", 0.2585, 0.25, 0.125]]}}, "measured": ["Measured at an unlisted temperature: a = 6.104 Å and c = 11.712 Å (Japanese Journal of Applied Physics 19, 85, 1980; COD 1509409). The relaxed volume is 2.9% larger. In the measured cell, the relaxed fractional coordinates put every atom within 0.02 Å of its measured place."], "notes_on_the_results": {"notes": ["Relaxed AgInSe₂: space group I-42d, 8 atoms in the primitive cell, 28.05 Å³ per atom, 5.63 g/cm³", "Neighbours: Ag has 4 Se at 2.66 Å [AgSe₄ tetrahedron]. In has 4 Se at 2.61 Å [InSe₄ tetrahedron]. Se has 2 In at 2.61 Å and 2 Ag at 2.66 Å.", "Formation energy: −0.532 eV per atom, from fcc Ag (space group Fm-3m), fcc In (space group Fm-3m) and trigonal Se (space group P3_121).", "Magnetism: no moments survive from a start with parallel spins.", "Band gap (r²SCAN): 0.36 eV, direct, at Γ."]}, "run_times": {"this_calculation": ["ABINIT, r²SCAN single point, 3 runs (8 atoms): from 2.4 min (3×3×3 k-mesh, spin-polarised, light settings) to 4.0 min (128 k-points) on 16 vCPUs (AMD EPYC), summing to 10 min.", "The learned potential PET-OMat, finite-difference Hessian to precondition DFT's relaxation (8 atoms): 9 s on 4 vCPUs (AMD EPYC).", "ABINIT, r²SCAN relaxation (8 atoms, 75 k-points, 3 steps): 9.0 min on 16 vCPUs (AMD EPYC).", "ABINIT, r²SCAN single point with band energies (8 atoms, 5×5×5 k-mesh, bands at 76 k-points): 8.0 min on 16 vCPUs (AMD EPYC).", "Together these used 7.2 vCPU-hours."]}}